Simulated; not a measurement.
{"formula": "LiBiS2", "space_group": "R-3m", "property": "relaxed structure and formation energy", "method": {"name": "r²SCAN", "program": "our DFT code", "known_error": "On compounds other than oxides and halides in our tests, it missed measured formation enthalpies by 0.06 eV per atom and volumes by 1.6% on average. Its competing phases and elements may have used any of our builds. Put on one zero, their energies agreed within 0.13 meV per atom in nine of ten, but about one magnetic run in fifty ended in another state."}, "notes": ["A learned potential took the relaxation's first steps, and DFT finished it. No distortion of lower symmetry was looked for, except any that an order of spins or orbitals brings, so the crystal may be unstable against one.", "The values with spin–orbit coupling rest on a further run, with no atom moved. All the others leave it out. In our tests on four compounds of Pb, formation energies lay 0.12 eV per atom below measured enthalpies on average without the coupling, and 0.03 below with it.", "The hull is built from a list of measured and predicted phases of these elements, in the same method. Most of those were relaxed by a learned potential and then loosely by DFT, which in a few left the potential's cell as it was.", "Without spin–orbit coupling, which lowers free atoms of Tl, Pb, Bi and Po, the cohesive energy is too high.", "The formation energy is relative to bcc Li, rhombohedral Bi and orthorhombic S₈.", "The relaxed crystal is itself among the listed phases, one from the Materials Project.", "Without spin–orbit coupling, the gap in r²SCAN of a compound of Pb, Bi or Po can be far wider than the real one, as it is in PbTe and Bi₂Te₃.", "With spin–orbit coupling a gap in r²SCAN is usually too narrow, so it needn't be nearer the real one than the gap without."], "structure": {"cell": {"a": 3.964, "c": 18.991}, "sites": [["Li", "3a", 0, 0, 0], ["Bi", "3b", 0, 0, 0.5], ["S", "6c", 0, 0, 0.2539]], "relaxed_in": "r²SCAN", "before_relaxation": {"source": "a calculated one from the Materials Project", "space_group": "R-3m", "cell": {"a": 3.959, "c": 18.873}, "sites": [["Li", "3a", 0, 0, 0], ["Bi", "3b", 0, 0, 0.5], ["S", "6c", 0, 0, 0.2544]]}}, "values": {"formation_energy_eV_per_atom": -0.849, "energy_above_hull_meV_per_atom": 0, "cohesive_energy_eV_per_atom": 3.29, "band_gap_eV": 1.76, "gap_is_direct": true, "least_direct_gap_eV": 1.76, "density_g_per_cm3": 5.4, "volume_Å3_per_atom": 21.54, "magnetic_order": "none", "formation_energy_with_spin_orbit_eV_per_atom": -0.759, "band_gap_with_spin_orbit_eV": 1.04, "least_direct_gap_with_spin_orbit_eV": 1.04, "dimensions_of_bonding": 3, "is_polar": false, "nearest_neighbours_Å": {"Li–S": 2.74, "Bi–S": 2.83}, "neighbours": {"Li": "6 S at 2.74 Å [LiS₆ octahedron]", "Bi": "6 S at 2.83 Å [BiS₆ octahedron]", "S": "3 Li at 2.74 Å and 3 Bi at 2.83 Å"}, "shortest_distances_of_other_pairs_Å": {"Li–Bi": 3.91, "Li–Li": 3.96, "Bi–Bi": 3.96}, "lowest_mixture_of_other_formulas": [{"formula": "LiBi3S5", "space_group": "C2/m", "share_of_atoms": 0.75, "formation_energy_eV_per_atom": -0.621, "structure_is_from": "OQMD"}, {"formula": "Li2S", "space_group": "Fm-3m", "share_of_atoms": 0.25, "formation_energy_eV_per_atom": -1.511, "structure_is_from": "the Materials Project"}], "energy_above_that_mixture_meV_per_atom": -5}, "notes_on_the_results": {"notes": ["Through its 6 S, Li shares edges with 6 Li and 6 Bi, and corners with 6 Bi. Through its 6 S, Bi shares edges with 6 Li and 6 Bi, and corners with 6 Li.", "Only estimates put some other structures of this formula higher, so one may still be lower. They rest on stored DFT results in our DFT code's r²SCAN+rVV10 and VASP's r²SCAN+rVV10, shifted by a fit to the scale of our DFT code's r²SCAN. Only the shift depends on structures that a learned potential relaxed. The nearest is in space group I4_1/amd, and is estimated to lie about 15 meV per atom higher.", "No moments survive from a start with parallel spins.", "The band gap is direct, at the zone-boundary point k = (0, 0, 1.5). Here k is in the reciprocal axes of the conventional cell."]}, "run_times": {"relaxation_and_ground_state": ["The learned potential PET-MAD, first guess at the structure, which DFT may not use (4 atoms): 11 s on 4 vCPUs (AMD EPYC).", "Our DFT code, r²SCAN single point, 3 runs (4 atoms): from 3 s (108 k-points) to 8 s (500 k-points) on 4 vCPUs, summing to 19 s.", "Our DFT code, r²SCAN relaxation (4 atoms, 108 k-points, 5 steps): 5 s on 4 vCPUs (Intel Xeon 6975P-C).", "Our DFT code, r²SCAN single point with band energies, 3 runs (4 atoms, 108 k-points): from 2 s (bands at 15 k-points) to 5 s (bands at 4 k-points) on 4 vCPUs (AMD EPYC), summing to 10 s.", "Our DFT code, r²SCAN+SOC single point with band energies, 2 runs (4 atoms, 108 k-points): 5 s (with a search for the band edges over many further k-points) and 9 s (bands at 9 k-points) on 4 vCPUs.", "Together these used 3.9 vCPU-minutes."]}}